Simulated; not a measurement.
{"formula": "C26H36N2O4", "space_group": "P-1", "property": "effective masses", "method": {"name": "r²SCAN+rVV10 without spin–orbit coupling or phonons, as the bare bands' conductivity masses, averaged over each edge's carriers at 300 K", "program": "The DFT code and BoltzTraP2 26.3.1"}, "notes": ["A carrier's mass is the harmonic mean over directions.", "The distance to the next band is the least at one k-point, among the states within 0.1 eV of the edge.", "A density-of-states mass gives the effective density of states at 300 K, and can lie under the conductivity mass where a band isn't parabolic.", "Values are capped at 50 mₑ. A heavier mass is only rough, and the interpolation's noise can make it far too light.", "Coordinates of k are in the reciprocal axes of the conventional cell.", "The remaining notes are on the crystal's structure and ground state.", "In a crystal of molecules, the gap in r²SCAN+rVV10 was typically 35 to 45% narrower than by G₀W₀ in our tests."], "values": {"electron_mass_mₑ": 21, "electron_masses_by_direction_mₑ": {"at 15° from [01−1]": 10, "at 8° from a": 45, "at 26° from [011]": 48}, "electron_density_of_states_mass_mₑ": 13, "effective_density_of_conduction_states_at_300_K_per_cm3": 1.2e+21, "conduction_bottom_at": "zone-boundary point k = (0.5, −0.5, 0)", "distance_to_the_next_conduction_band_eV": 0.03, "hole_mass_mₑ": 7.6, "hole_masses_by_direction_mₑ": {"at 3° from a": 2.8, "at 5° from the normal to the ac plane": 26, "normal to the ab plane": "over 50"}, "hole_density_of_states_mass_mₑ": 8.9, "effective_density_of_valence_states_at_300_K_per_cm3": 6.6e+20, "valence_top_at": "zone-boundary point k = (0.5, −0.5, 0)", "distance_to_the_next_valence_band_eV": 0.03}, "structure": {"cell": {"a": 6.806, "b": 6.771, "c": 12.385, "alpha": 91.41, "beta": 99.03, "gamma": 100.24}, "sites": [["C", "2i", -0.0122, 0.3181, 0.3883], ["C", "2i", 0.0663, 0.1616, 0.7923], ["C", "2i", 0.089, 0.9884, 0.8504], ["C", "2i", 0.0758, 0.2957, 0.0674], ["C", "2i", 0.2094, 0.4474, 0.691], ["C", "2i", 0.2333, 0.2713, 0.7519], ["C", "2i", 0.208, 0.2941, 0.4015], ["C", "2i", 0.2522, 0.1082, 0.46], ["C", "2i", 0.2767, 0.9305, 0.8695], ["C", "2i", 0.2893, 0.3824, 0.0529], ["C", "2i", 0.4204, 0.2071, 0.7706], ["C", "2i", 0.4426, 0.0397, 0.8293], ["C", "2i", 0.4756, 0.0944, 0.4731], ["H", "2i", 0.0274, 0.7303, 0.011], ["H", "2i", 0.0597, 0.6695, 0.5315], ["H", "2i", 0.0181, 0.3952, 0.1211], ["H", "2i", 0.1102, 0.8148, 0.6559], ["H", "2i", 0.0951, 0.6578, 0.2685], ["H", "2i", 0.1621, 0.9737, 0.4136], ["H", "2i", 0.2051, 0.1087, 0.5406], ["H", "2i", 0.2508, 0.2889, 0.3198], ["H", "2i", 0.2961, 0.8, 0.9159], ["H", "2i", 0.2957, 0.5307, 0.0198], ["H", "2i", 0.3434, 0.5294, 0.6616], ["H", "2i", 0.3024, 0.4292, 0.4459], ["H", "2i", 0.3443, 0.2857, -0.0027], ["H", "2i", 0.3904, 0.4, 0.1316], ["H", "2i", 0.4341, 0.7733, 0.478], ["H", "2i", 0.4117, 1.0067, 0.1555], ["H", "2i", 0.4773, 0.9004, 0.6077], ["H", "2i", 0.4526, 0.709, 0.2615], ["O", "2i", 0.0823, 0.108, 0.1174], ["O", "2i", 0.1144, 0.7829, 0.2232], ["N", "2i", 0.0376, 0.5043, 0.6722]], "relaxed_in": "r²SCAN+rVV10", "starting_structure": "a measured one from the Crystallography Open Database"}, "ground_state": {"method": "r²SCAN+rVV10", "program": "dft", "energy_above_hull_meV_per_atom": 149, "magnetic_order": "none"}, "notes_on_the_results": {"notes": ["Holes, whose edge lies at the zone-boundary point k = (0.5, −0.5, 0): 2.82 mₑ at 3° from a, 25.8 at 5° from the normal to the ac plane and 390 normal to the ab plane, with a harmonic mean of 7.57. Their density-of-states mass, with all bands and valleys, is 8.87 mₑ. At the edge's own wavevector, the next band lies 0.04 eV lower. Among the states within 0.1 eV of the edge, that vertical distance falls to about 0.03 eV.", "The remaining notes are on the crystal's structure and ground state.", "Its volume ends 7% smaller than in the measured structure from which it began. The calculation leaves out thermal and zero-point expansion."], "on_the_method": {"known_error": "We have no test on crystals of molecules or on bands as narrow as its electrons' and holes', whose masses depend strongly on the functional, and whose real carriers often hop as small polarons."}}, "run_times": {"this_property": ["r²SCAN+rVV10 single point with band energies, 5 runs (68 atoms, 18 k-points): from 8 s (bands at 2 k-points) to 49 s (bands at 320 k-points) on 16 vCPUs, summing to 2.7 min.", "BoltzTraP2, band interpolation and Boltzmann transport (68 atoms, 4 bands, 318 irreducible k-points): 3 s on 4 vCPUs (AMD EPYC).", "Together these used 44 vCPU-minutes."]}}